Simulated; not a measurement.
{"formula": "BiSc6O12", "space_group": "R-3", "property": "a calculation that gave no result", "of": {"calculation": "the phonons' Boltzmann equation", "settings": {"functional": "r2SCAN", "temperature": 300, "grain": 100}}, "method": {"name": "the phonons' Boltzmann equation, for the crystal as relaxed in r²SCAN", "program": "dft"}, "notes": ["The remaining notes are on the crystal's structure and ground state.", "r²SCAN can give a metal moments that are too large, or that the real one lacks, and can choose the wrong order."], "caution": "The crystal's structure or ground state is in some doubt; see the notes after the results.", "structure": {"cell": {"a": 9.409, "c": 8.756}, "sites": [["Bi", "3a", 0, 0, 0], ["Sc", "18f", 0.0328, 0.2478, 0.642], ["O", "18f", 0.0246, 0.202, 0.8799], ["O", "18f", 0.0253, 0.2124, 0.3925]], "relaxed_in": "r²SCAN", "starting_structure": "a calculated one from the Alexandria database"}, "ground_state": {"method": "r²SCAN", "program": "dft", "energy_above_hull_meV_per_atom": 73, "magnetic_order": "ferromagnetic", "kind_of_order_is_decided_in_this_method": false}, "notes_on_the_results": {"notes": ["The conductivity isn't settled, since in 2 of the first 2 pairs of displaced supercells the electrons settled with other magnetic moments than the crystal's at rest. The supercells have other k-points and another smearing than the ground state, which can change a metal's moments too.", "The remaining notes are on the crystal's structure and ground state.", "The magnetic order is undecided, since the lowest states are too close to rank with confidence.", "The ground state's Fermi level lies about 0.2 eV below a gap of about 2.8 eV, with 1 hole between them for every 19 atoms. The crystal's carriers and moments are those of holes in its anions' p bands. A functional without exact exchange spreads such holes too far, and so can a hybrid on the same symmetric structure. A real crystal would probably trap them, on single anions or in bonds between two, and not be a magnetic metal."]}, "run_times": {"this_calculation": ["Drawing of randomly displaced supercells: 2 s on 4 vCPUs (AMD EPYC).", "r²SCAN single point, 4 runs (spin-polarised): from 31 s (57 atoms, 3×3×3 k-mesh) to 1.7 min (95 atoms, 16 k-points) on 16 vCPUs (AMD EPYC), summing to 4.5 min.", "Together these used 73 vCPU-minutes."]}}